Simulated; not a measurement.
{"formula": "Y2CoPt4Ge3", "space_group": "P-4m2", "property": "magnetocrystalline anisotropy and orbital moments", "method": {"name": "r²SCAN with spin–orbit coupling, in the projected form, by second variation, summed by tetrahedra", "program": "dft", "known_error": "On 20 ferromagnetic metals in our tests, given their measured structures and orders, it had the measured easy direction for 16 and the anisotropy constant within a factor of two for 10, but another order can reverse its sign. r²SCAN has no unique form for spins that can tilt. On 60 random magnets with small cells, in the DFT code but with smearing, older PAW data and coarser k-meshes, the spin–orbit part in its multicollinear form, which we trust less, differed from the projected form's by a median of 21%, and had the other sign for 6. In the projected form, second variation came within 10% of self-consistent runs for 56 of the 58 of those that had both."}, "notes": ["With so heavy an element, second variation can be a third off a self-consistent result.", "The anisotropy is for 0 K, and includes the dipolar energy. We haven't tested the orbital moments against measurements.", "An element's sites are numbered as they come in the structure.", "The remaining notes are on the crystal's structure and ground state.", "r²SCAN puts the magnetic metals Cr, Fe and Co too low in energy beside many of their compounds, so one that has been made can seem unstable, most of all where that element is among its competing phases.", "r²SCAN can give a metal moments that are too large, or that the real one lacks, and can choose the wrong order."], "caution": "Some of these results are doubtful; see the notes after them.", "values": {"anisotropy_constant_MJ_per_m3": -0.092, "anisotropy_energy_meV_per_magnetic_atom": -0.1, "easy_plane_at_right_angles_to": "c", "direction_is_clear_of_the_k_point_error": false, "spin_magnetisation_T": 0.15, "orbital_moments_μB": {"spins along c": {"Y": -0.009, "Co": 0.069, "Pt1": 0.007, "Pt2": 0.007, "Pt3": 0.023, "Ge1": -0.005}, "spins along a": {"Y": 0.0, "Co": 0.07, "Pt1": 0.001, "Pt2": -0.001, "Pt3": 0.022, "Ge1": 0.001}}}, "structure": {"cell": {"a": 4.2, "c": 10.251}, "sites": [["Y", "2g", 0, 0.5, 0.2436], ["Co", "1a", 0, 0, 0], ["Pt", "1c", 0.5, 0.5, 0.5], ["Pt", "1d", 0, 0, 0.5], ["Pt", "2g", 0, 0.5, 0.8686], ["Ge", "1b", 0.5, 0.5, 0], ["Ge", "2g", 0, 0.5, 0.6352]], "relaxed_in": "r²SCAN", "starting_structure": "a calculated one from the Alexandria database"}, "ground_state": {"method": "r²SCAN", "program": "dft", "energy_above_hull_meV_per_atom": 50, "magnetic_order": "ferromagnetic", "kind_of_order_is_decided_in_this_method": false}, "notes_on_the_results": {"notes": ["Spin–orbit coupling is added to the collinear state by second variation. In r²SCAN the spin moments within atomic spheres are Co 2.05, Pt1 0.03, Pt3 0.09 μB.", "The spins come out lying in the plane at right angles to c. Along c they cost 0.104 meV per magnetic atom more, so K = −0.092 MJ/m³, to within about 0.113 from the k-points and how they are summed. K is too near its error, so which direction is easier isn't settled.", "In meV per magnetic atom, the energy along a less that along c is made of −0.075 from spin–orbit coupling in second variation with smearing, −0.014 from removing the smearing and −0.015 from the dipolar fields between the atoms (without a sample's shape). Half the change in each element's spin–orbit energy is Y −0.030, Co −0.170, Pt +0.073, Ge +0.065. That splits what two elements cause together equally between them, and would add up to the first part if second order were exact.", "Orbital moments are means over a site's atoms, projected on orthogonalised (Löwdin) atomic orbitals, in second variation, and positive where parallel to the atom's spin.", "The anisotropy field 2|K|/M would be 1.59 T, but no field, magnetic hardness or energy product is given as a value, since K's sign isn't settled.", "The dipolar part is summed over the spin density of the run without spin–orbit coupling. It leaves out each atom's field on itself, taking an atom to be all the points that lie nearest to it. With touching spheres as the atoms, it would be −0.016 meV per magnetic atom, in place of −0.015.", "In its projected form, r²SCAN sees the spin density only along the direction that is being tested, so a tilt of the spins away from that direction has no exchange field.", "The finest k-mesh has 5,400 points. The directions' energies are summed on it by tetrahedra, which have no smearing but converge more slowly with the k-mesh. The density, the spin and orbital moments and the elements' shares have a Gaussian smearing of 0.1 eV. The PAW data and the cutoff, of 627 eV, are the defaults of the DFT code.", "The remaining notes are on the crystal's structure and ground state.", "The magnetic order is undecided, since the lowest states are too close to rank with confidence."]}, "run_times": {"this_property": ["r²SCAN single point (10 atoms, 200 k-points, spin-polarised): 61 s on 4 vCPUs (Intel Xeon).", "NumPy and SciPy, dipolar sum over the spin density: 8 s on 4 vCPUs (Intel Xeon).", "r²SCAN single point with force-theorem magnetic anisotropy, continued from the converged state, 2 runs (10 atoms, 200 k-points, spin-polarised): 5.7 min (1,600-point k-mesh for the non-self-consistent bands) and 17 min (5,400-point k-mesh for the non-self-consistent bands) on 4 vCPUs (Intel Xeon).", "Together these used 96 vCPU-minutes."]}}